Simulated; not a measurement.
{"property": "binding energies and charge levels of a defect pair", "host": "germanium", "formula": "Ge", "space_group": "Fd-3m", "defect": "Al on a site of Ge next to B on a site of Ge", "symbol": "Al_Ge–B_Ge", "method": "The defects' values and the gaps are calculated by DFT, and not measured. The main ones are the hybrid HSE06's, with r²SCAN's beside them where those were obtained. The program is the DFT code, a plane-wave PAW code, at 420 eV, with one mean-value k-point in each supercell. In every functional the cell is held at r²SCAN's lattice, and the host's sites and the distances between them are r²SCAN's. At each charge r²SCAN relaxed many starts in the small cell (sites, bonds made or broken, spins and random moves), and the best of those in the main cell. HSE06 then relaxed the best few at the charges that might be stable, with further starts where a carrier might settle on one atom. In the main cell the lowest states' energies add r²SCAN's change from that k-point to a 2×2×2 mesh. Charged cells have Kumagai and Oba's correction (Phys. Rev. B 89, 195205), by our own code, with the static permittivity. Band edges are the perfect crystal's in the same functional, a hybrid's from a coarse mesh plus r²SCAN's change to a fine one, and they aren't shifted to the measured gap. As a check of the size, r²SCAN's lowest structures were relaxed again in the large cell. There is no spin–orbit coupling, dispersion term or vibrational energy. Each run's spin is collinear and fixed. Open shells with no net spin were tried only on dangling bonds in a covalent crystal, or where some moments had turned over by themselves. Holes on separate anions were mostly tried only with parallel spins, so their net spin is undecided.", "known_error": "Against 60 measured levels of pairs, most of them in Si and none a deep one in an oxide, this method's HSE06 missed by 0.09 eV on average and by at most 0.42, so close levels or spins may be in the wrong order, and 14 of the 60 came out metastable or at or beyond a band's edge. Against 18 measured binding energies HSE06 missed by 0.21 eV on average and by at most 0.74, nearly always binding too strongly. Other functionals' values weren't checked against measurements. Levels in wide-gap oxides and nitrides are probably less sure, since they move with the share of exact exchange. The large cell moved about 95% of r²SCAN's levels and bindings by 0.09 eV or less, though it tends to move a layered host's further. Searching 61 defects again, with three times the random moves, found a lower state in HSE06 for 5 of them, by 0.2 to 0.5 eV, and at 7 of 183 stable charges.", "definitions": "The two parts are nearest neighbours of their kinds of site, and an interstitial lies beside its partner or on an atom beside it. A binding energy is the separate parts' energy less the pair's, so it's positive where they attract. At a fixed charge the parts share it in the cheapest way that their counted states allow, which may leave a hole (h⁺) or an electron (e⁻) to the crystal. At a given Fermi level each has its own stable charge, and electrons come and go at that level. A neutral defect is the lowest of its neutral state and its charged ones with their carriers given to the crystal, at the band's edge or self-trapped. Each charge has the lowest sites, shape and spin that were found for it, so a level may join states on unlike sites. Levels are thermodynamic. Stable charges, structures and unlabelled values are HSE06's. A level at or just beyond an edge is of a localised state, and may lie inside the real gap, above all where HSE06's is too narrow. Another functional's values are for the same charges, from its own valence band, and may lie outside its own gap. They're left out where no such state was obtained in it, or its lowest isn't counted. A state isn't counted if a carrier has over 30% of its weight spread on the far half of the atoms, so shallow, hydrogen-like levels are missing, and such a donor or acceptor shows as charged across the gap. Nor is one in which the host breaks down at an extreme charge, by joining its anions with more holes than the parts bring or by further atoms leaving their sites, though most that have a milder charge's shape do count, as do most pairs with v_O at +2. Such states weren't searched in full. A state's energy is its cell's less the perfect cell's, with its electrons exchanged at the valence band's top and no reservoir for its atoms. Its nearest atoms are in Å from its middle. An atom's moment is the spin in its share of the cell, which can be a neighbour's dangling bond's. A small v is a vacancy.", "notes_with_values_in_HSE06_unless_they_name_another_method": [], "band_gap_eV": {"HSE06": 0.75, "r2SCAN": 0.35}, "binding_energies": {"at_fixed_charge": [{"reaction": "Al_Ge(-1) + B_Ge(-1) → Al_Ge–B_Ge(-2)", "binding_eV": {"HSE06": -0.23, "r2SCAN": -0.22, "r2SCAN_in_the_large_cell": -0.22}}], "by_fermi_level_in_HSE06": [{"fermi_level": "the valence band's top", "reaction": "Al_Ge(-1) + B_Ge(-1) → Al_Ge–B_Ge(-2)", "binding_eV": {"HSE06": -0.23}}, {"fermi_level": "mid-gap", "reaction": "Al_Ge(-1) + B_Ge(-1) → Al_Ge–B_Ge(-2)", "binding_eV": {"HSE06": -0.23}}, {"fermi_level": "the conduction band's bottom", "reaction": "Al_Ge(-1) + B_Ge(-1) → Al_Ge–B_Ge(-2)", "binding_eV": {"HSE06": -0.23}}], "between_neutral_defects_in_HSE06": {"binding_eV": {"HSE06": -0.23}, "with_their_carriers_in_the_crystal": ["Al_Ge–B_Ge(-2)", "Al_Ge(-1)", "B_Ge(-1)"]}, "further_apart_in_r2SCAN": {"charge": -2, "about": "Some pairings beyond nearest neighbours, on the nearest pair's kinds of site, each relaxed once at its spin, with no search. A negative energy means that it's bound more strongly.", "pairings": [{"sites_apart_Å": 4.01, "energy_above_the_nearest_pair_eV": {"r2SCAN": -0.01}}, {"sites_apart_Å": 4.71, "energy_above_the_nearest_pair_eV": {"r2SCAN": -0.01}}, {"sites_apart_Å": 5.68, "energy_above_the_nearest_pair_eV": {"r2SCAN": -0.06}}]}}, "stable_charges_in_HSE06": [-2], "charge_transition_levels": [], "parts_alone": {"Al_Ge": {"stable_charges_in_HSE06": [-1], "charge_transition_levels": []}, "B_Ge": {"stable_charges_in_HSE06": [-1], "charge_transition_levels": []}}, "states": [{"method": "HSE06, with r²SCAN's change to the finer mesh in its energy", "charge": -2, "stable_for_fermi_levels_eV": [0.0, 0.75], "net_spin_μB": 0, "structure": "One Al lies 0.38 Å from a 4-fold site of Ge, with 1 B at 2.15 Å and 3 Ge at 2.50 to 2.51 Å. One B lies on a 4-fold site of Ge, with 3 Ge at 2.12 Å and 1 Al at 2.15 Å. Those two atoms are 2.15 Å apart.", "energy_eV": {"HSE06": 7899.549}, "of_which_Kumagai_Oba_correction_eV": 0.382, "nearest_atoms": ["Al 0.63 -0.62 0.62", "B -0.63 0.62 -0.62", "Ge -1.82 -0.64 -1.83", "Ge -1.82 1.83 0.64", "Ge 0.64 1.82 -1.82", "Ge 2.19 0.54 2.19", "Ge 2.19 -2.19 -0.54", "Ge -0.53 -2.19 2.19"]}], "search": {"charges_tried": [-4, -3, -2, -1, 0], "r2SCAN_relaxations_in_the_small_cell": 159, "r2SCAN_relaxations_in_the_main_cell": 5, "HSE06_relaxations": 1}, "host_crystal": {"lattice": "relaxed in r²SCAN", "primitive_cell_Å": ["0.0000 2.8377 -2.8377", "-2.8373 -2.8377 0.0000", "0.0000 2.8377 2.8377"], "atoms_Å": ["Ge -2.1280 0.7094 -2.1283", "Ge -0.7093 2.1283 2.1283"], "static_permittivity_in_r2SCAN_xx_yy_zz": [17.6, 17.6, 17.6], "supercells": {"small": {"atoms": 64, "nearest_image_Å": 11.3}, "main": {"atoms": 216, "nearest_image_Å": 17.0, "matrix": [[3, 6, 3], [3, 0, 3], [3, 0, -3]], "k_point": [0.23, -0.23, -0.25]}, "large": {"atoms": 440, "nearest_image_Å": 23.7}}}, "run_times": ["search of many r²SCAN relaxations, four at a time, in the small cell, 9 runs (64 atoms): 490 to 1,431 s each on 16 vCPUs (AMD EPYC).", "r²SCAN relaxation, in the main cell: 79 s on 32 vCPUs (AMD EPYC).", "r²SCAN relaxation, in the main cell, 8 runs: 6 to 11 s each on one H100.", "HSE06 band edges, in the primitive cell (2 atoms): 10 s on 32 vCPUs (AMD EPYC).", "r²SCAN band edges, in the primitive cell, 2 runs (2 atoms): 6 to 20 s each on 32 vCPUs (AMD EPYC).", "HSE06 relaxation, in the main cell, 2 runs: 16 to 18 s each on one H100.", "r²SCAN single point, in the main cell on 2×2×2 k-points: 239 s on 32 vCPUs (AMD EPYC).", "r²SCAN single point, in the main cell on 2×2×2 k-points, 5 runs: 10 to 11 s each on one H100.", "r²SCAN single point, in the main cell: 5 s on one H100.", "r²SCAN relaxation, in the large cell, 2 runs: 14 to 18 s each on one H100."]}